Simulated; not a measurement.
{"material": "amorphous Y₀.₆Ta₀.₄O₁.₉ on GaN", "family": "amorphous insulators on GaN and silicon carbide", "design": {"channel": "GaN", "host": "Y", "guest": "Ta", "share": 0.4, "nitrogen": 0}, "what": "one cell of amorphous Y₀.₆Ta₀.₄O₁.₉", "formula": "Ta14Y20O65", "method": "Quenched from the melt with the learned potential PET-MAD, which also gave the vibrations, and relaxed with its cell in r²SCAN (our DFT code). The gap with vibrations is from one snapshot, so its difference from the gap at rest is noisy. A gap is at Γ. It passes over one filled level for every 20 anions, and up to as many empty ones that are spread over fewer than ten atoms. The optical permittivity is from r²SCAN in VASP.", "check_against_measurements": {"summary": "Barriers for holes were compared with 18 photoemission values from three groups, mostly of simple oxides on GaN. A change of insulator within one group's values was 0.63 eV off, against 1.03 eV for predicting no change, but among the metal oxides alone it was hardly better than predicting no change. Barriers for electrons failed the same check (1.6 eV off, no better than no change), and oxynitrides, the interface's own dipole and the other properties are unchecked.", "properties": {"barrier for holes": {"bar": "missed, with an error in a change of 0.63 eV, where 0.5 was allowed and predicting no change gives 1.03", "least_change_taken_as_resolved": "0.65 eV"}}, "failed": {"barrier for electrons": "an error in a change of 1.63 eV, against a bar of 0.50 and 1.60 for predicting no change"}}, "known_limit": "Against 12 measured cases on GaN and SiC, ten of this method's conduction edges were within about 0.8 eV, as often high as low. MgO's was about 3 eV too low, and that of an oxide of Al and Ti 1.5 eV too high. So a change in the barrier for electrons between insulators was no better than predicting none.", "caveats": ["By our own rule, a cell is partly crystallised if its cations' strongest Bragg peak is over half a perfect crystal's. Glassy ones have 0.15 to 0.4 of it, and some lie between.", "The hybrid's gaps of these glasses can miss those of real films by about 2 eV either way. Silica's is 9.9 eV against a measured 8.9 (Afanas'ev and Stesmans, 2000), and MgO's barriers on GaN are 2.3 eV for holes and 0.1 for electrons, against a measured 1.2 and 2.8 (Supardan and colleagues, 2019)."], "quench_ps": 13.8, "partly_crystallised": false, "density_g_cm3": 6.212, "optical_permittivity_zz": 3.841, "gap_ev": {"r2scan": 4.545, "hse06": 5.648, "dielectric_dependent_pbe0": 6.514, "dielectric_dependent_pbe0_with_vibrations": 6.002}, "cations": {"Ta": {"anions_around": 5.643, "median_bond_angstrom": 1.95}, "Y": {"anions_around": 7.1, "median_bond_angstrom": 2.316}}, "largest_force_left_ev_angstrom": 0.025, "structure_from_learned_potential": {"lattice_angstrom": [[11.336, 0.0, 0.0], [0.0, 11.336, 0.0], [0.0, 0.0, 11.336]], "sites_fractional": [["O", 0.0023, 0.9007, 0.2667], ["O", 0.4454, 0.7402, 0.2794], ["O", 0.2425, 0.9879, 0.7601], ["Ta", 0.5983, 0.9387, 0.5825], ["Ta", 0.1306, 0.3579, 0.6866], ["O", 0.8307, 0.1435, 0.3572], ["Y", 0.3536, 0.1582, 0.7069], ["Ta", 0.9907, 0.7925, 0.387], ["O", 0.4451, 0.0397, 0.3191], ["O", 0.1202, 0.0708, 0.9847], ["Y", 0.7087, 0.018, 0.0467], ["O", 0.8995, 0.0908, 0.0824], ["O", 0.2821, 0.1635, 0.1448], ["Ta", 0.0946, 0.6509, 0.0037], ["O", 0.4503, 0.4317, 0.5253], ["O", 0.5555, 0.2863, 0.3463], ["O", 0.9808, 0.6397, 0.8657], ["Y", 0.0947, 0.0641, 0.1859], ["O", 0.203, 0.5607, 0.9255], ["O", 0.5049, 0.0501, 0.0447], ["Ta", 0.8322, 0.0449, 0.4907], ["Y", 0.8167, 0.9013, 0.8039], ["O", 0.0008, 0.9908, 0.802], ["O", 0.0706, 0.7307, 0.5332], ["O", 0.6421, 0.8368, 0.7132], ["O", 0.2977, 0.9079, 0.9965], ["O", 0.2825, 0.3792, 0.7399], ["O", 0.2464, 0.9594, 0.267], ["Y", 0.3008, 0.5806, 0.7638], ["O", 0.752, 0.6854, 0.1696], ["Y", 0.6579, 0.7755, 0.3191], ["O", 0.0024, 0.3382, 0.7959], ["Ta", 0.8551, 0.2513, 0.1472], ["O", 0.8902, 0.5541, 0.6716], ["Ta", 0.5805, 0.6723, 0.7485], ["Y", 0.6031, 0.4245, 0.2089], ["Y", 0.3188, 0.8395, 0.6451], ["Y", 0.8922, 0.5635, 0.249], ["O", 0.6604, 0.5132, 0.0235], ["Y", 0.7204, 0.2097, 0.6967], ["O", 0.4388, 0.5142, 0.138], ["O", 0.5256, 0.8143, 0.4984], ["Y", 0.7708, 0.5137, 0.5198], ["Y", 0.4667, 0.6122, 0.4648], ["Ta", 0.3492, 0.6249, 0.2057], ["Y", 0.0815, 0.0231, 0.6327], ["O", 0.6162, 0.6127, 0.6023], ["O", 0.4916, 0.5353, 0.8042], ["O", 0.3108, 0.6547, 0.5711], ["O", 0.7144, 0.9306, 0.4324], ["O", 0.1607, 0.7669, 0.7604], ["O", 0.5115, 0.3073, 0.0725], ["O", 0.242, 0.9663, 0.5178], ["O", 0.9639, 0.9451, 0.4913], ["O", 0.6925, 0.3423, 0.5477], ["O", 0.759, 0.0085, 0.6458], ["Y", 0.8651, 0.4726, 0.8691], ["Ta", 0.01, 0.6784, 0.7004], ["O", 0.9847, 0.5563, 0.0802], ["O", 0.0049, 0.2464, 0.2233], ["Y", 0.9607, 0.1573, 0.9026], ["O", 0.3854, 0.2212, 0.8894], ["O", 0.3816, 0.1835, 0.5042], ["O", 0.125, 0.3717, 0.5186], ["O", 0.6298, 0.1148, 0.5159], ["O", 0.6982, 0.1849, 0.1537], ["O", 0.1584, 0.1908, 0.6733], ["O", 0.1249, 0.5377, 0.6731], ["O", 0.1484, 0.147, 0.3774], ["O", 0.0602, 0.6577, 0.3172], ["O", 0.8855, 0.3167, 0.0008], ["O", 0.7223, 0.361, 0.8129], ["O", 0.0687, 0.8182, 0.987], ["O", 0.629, 0.9293, 0.2052], ["O", 0.4306, 0.7445, 0.7668], ["O", 0.523, 0.743, 0.0532], ["O", 0.7095, 0.6494, 0.8526], ["Ta", 0.1669, 0.9312, 0.9057], ["Y", 0.9924, 0.2764, 0.4141], ["O", 0.4613, 0.9929, 0.6526], ["O", 0.3049, 0.5508, 0.3444], ["O", 0.9191, 0.1651, 0.5786], ["O", 0.9257, 0.4609, 0.4129], ["Ta", 0.4082, 0.1838, 0.0455], ["O", 0.7752, 0.092, 0.8664], ["Y", 0.6245, 0.1006, 0.3144], ["Ta", 0.6707, 0.6879, 0.0249], ["Y", 0.1552, 0.5638, 0.4713], ["Ta", 0.5252, 0.2909, 0.5136], ["O", 0.5297, 0.2501, 0.6937], ["O", 0.7967, 0.3951, 0.2173], ["O", 0.905, 0.7974, 0.6773], ["O", 0.7447, 0.8403, 0.9747], ["Ta", 0.2915, 0.0635, 0.393], ["O", 0.8424, 0.7197, 0.3872], ["O", 0.2183, 0.6832, 0.1252], ["Y", 0.5521, 0.3809, 0.8886], ["Y", 0.4189, 0.9118, 0.1605], ["O", 0.6344, 0.5673, 0.3585]]}, "structure_after_r2scan": {"lattice_angstrom": [[10.711, -0.494, 0.104], [-0.494, 11.413, 0.437], [0.104, 0.437, 11.743]], "sites_fractional": [["O", 0.962, 0.9158, 0.2582], ["O", 0.4658, 0.743, 0.2794], ["O", 0.2305, 0.951, 0.7741], ["Ta", 0.6064, 0.9372, 0.5791], ["Ta", 0.1172, 0.3372, 0.6687], ["O", 0.8483, 0.1522, 0.3349], ["Y", 0.3434, 0.1215, 0.6825], ["Ta", 0.0249, 0.8241, 0.3783], ["O", 0.4355, 0.0256, 0.3401], ["O", 0.1451, 0.1051, 0.9982], ["Y", 0.6995, 0.0383, 0.0432], ["O", 0.8978, 0.117, 0.085], ["O", 0.2853, 0.1096, 0.1857], ["Ta", 0.112, 0.6341, 0.9955], ["O", 0.4602, 0.4271, 0.5049], ["O", 0.5667, 0.2831, 0.3384], ["O", 0.9842, 0.6149, 0.8725], ["Y", 0.072, 0.0851, 0.1974], ["O", 0.2112, 0.531, 0.9355], ["O", 0.4972, 0.0585, 0.0599], ["Ta", 0.8464, 0.0643, 0.4812], ["Y", 0.8058, 0.9048, 0.8134], ["O", 0.0027, 0.9991, 0.8463], ["O", 0.0742, 0.7369, 0.5442], ["O", 0.6588, 0.8299, 0.6984], ["O", 0.2958, 0.9461, 0.0263], ["O", 0.2724, 0.3633, 0.7406], ["O", 0.1964, 0.9219, 0.3447], ["Y", 0.2904, 0.5595, 0.7624], ["O", 0.7706, 0.7079, 0.1626], ["Y", 0.6933, 0.7921, 0.3121], ["O", 0.9582, 0.3047, 0.754], ["Ta", 0.8673, 0.2806, 0.1377], ["O", 0.8594, 0.5726, 0.6863], ["Ta", 0.5821, 0.6631, 0.7471], ["Y", 0.5896, 0.3784, 0.1616], ["Y", 0.3179, 0.8197, 0.6316], ["Y", 0.8978, 0.5869, 0.2548], ["O", 0.691, 0.5209, 0.0326], ["Y", 0.7507, 0.2255, 0.6911], ["O", 0.4351, 0.482, 0.1706], ["O", 0.507, 0.8197, 0.5109], ["Y", 0.7765, 0.5447, 0.5143], ["Y", 0.4695, 0.6182, 0.4563], ["Ta", 0.3737, 0.6211, 0.1961], ["Y", 0.0605, 0.9891, 0.6577], ["O", 0.611, 0.6124, 0.605], ["O", 0.4925, 0.5189, 0.8092], ["O", 0.3117, 0.6388, 0.5713], ["O", 0.7173, 0.9403, 0.4316], ["O", 0.1798, 0.7165, 0.7576], ["O", 0.4527, 0.2878, 0.029], ["O", 0.238, 0.9893, 0.5518], ["O", 0.9754, 0.9618, 0.4864], ["O", 0.7062, 0.3564, 0.5421], ["O", 0.7897, 0.0167, 0.6429], ["Y", 0.8143, 0.4835, 0.8748], ["Ta", 0.0135, 0.6722, 0.7051], ["O", 0.008, 0.558, 0.1054], ["O", 0.0272, 0.2773, 0.2032], ["Y", 0.9682, 0.1743, 0.905], ["O", 0.3608, 0.1561, 0.8667], ["O", 0.3788, 0.1822, 0.4922], ["O", 0.1424, 0.369, 0.5105], ["O", 0.6486, 0.1163, 0.51], ["O", 0.6908, 0.2082, 0.1422], ["O", 0.1401, 0.1696, 0.6828], ["O", 0.0988, 0.5134, 0.6702], ["O", 0.1411, 0.1555, 0.3685], ["O", 0.0795, 0.6927, 0.3143], ["O", 0.8979, 0.3419, 0.9887], ["O", 0.6903, 0.343, 0.8173], ["O", 0.0867, 0.8062, 0.9755], ["O", 0.6268, 0.9463, 0.2087], ["O", 0.432, 0.7298, 0.7607], ["O", 0.5117, 0.6997, 0.0704], ["O", 0.7112, 0.6718, 0.8617], ["Ta", 0.163, 0.9521, 0.9233], ["Y", 0.0028, 0.3043, 0.3893], ["O", 0.4688, 0.98, 0.6577], ["O", 0.2995, 0.5676, 0.3402], ["O", 0.9206, 0.2008, 0.5459], ["O", 0.9482, 0.4861, 0.4144], ["Ta", 0.3561, 0.14, 0.0315], ["O", 0.7774, 0.0955, 0.8626], ["Y", 0.63, 0.1045, 0.3138], ["Ta", 0.6747, 0.6904, 0.0312], ["Y", 0.1463, 0.5724, 0.4691], ["Ta", 0.5384, 0.2955, 0.5007], ["O", 0.5236, 0.2369, 0.6714], ["O", 0.8063, 0.4025, 0.2187], ["O", 0.9471, 0.8183, 0.7184], ["O", 0.7192, 0.8584, 0.9812], ["Ta", 0.2784, 0.0685, 0.403], ["O", 0.8638, 0.7306, 0.4037], ["O", 0.249, 0.6818, 0.1062], ["Y", 0.4891, 0.3294, 0.8324], ["Y", 0.4098, 0.9177, 0.1943], ["O", 0.6568, 0.6, 0.3725]]}, "run_times": ["r²SCAN and HSE06 on the channel's crystal in our DFT code (4 atoms): 11 s on 16 vCPUs (Intel Xeon).", "melt, quench and vibrations of the glass with PET-MAD, 6 runs (99 atoms): 1,949 to 2,070 s each on 4 vCPUs (AMD EPYC).", "r²SCAN relaxation of the glass in our DFT code, 6 runs (99 atoms): 254 to 506 s each on 16 vCPUs (AMD EPYC).", "levels of the glass in our DFT code, once with HSE06 and twice with dielectric-dependent PBE0, 6 runs (99 atoms): 186 to 446 s each on 16 vCPUs (AMD EPYC, Intel Xeon).", "melt and quench of the insulator on the channel with PET-MAD, 10 runs (281 atoms): 1,383 to 4,446 s each on 16 vCPUs (AMD EPYC).", "r²SCAN relaxation of the stack in our DFT code, 10 runs (371 atoms): 373 to 1,500 s each on 16 vCPUs (AMD EPYC, Intel Xeon)."]}